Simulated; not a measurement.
{"formula": "Sr2MgIrO6", "space_group": "Fm-3m", "property": "relaxed structure and formation energy", "method": {"name": "r²SCAN", "program": "dft", "known_error": "On oxides and halides in our tests, it missed measured formation enthalpies by 0.07 eV per atom and volumes by 1% on average. Its competing phases and elements may have used one too. Put on one zero, their energies agreed within 0.13 meV per atom in nine of ten, but about one magnetic run in fifty ended in another state."}, "notes": ["A learned potential took the relaxation's first steps, and DFT finished it. No distortion of lower symmetry was looked for, except any that an order of spins or orbitals brings, so the crystal may be unstable against one.", "The values with spin–orbit coupling rest on a further run, with no atom moved and the spins started along c. All the others leave it out.", "The hull is built from a list of measured and predicted phases of these elements, in the same method. Most of those were relaxed by a learned potential and then loosely by DFT, which in a few left the potential's cell as it was.", "In our tests the cohesive energies of 22 transition metals missed by 0.4 eV per atom on average, and a compound carries its elements' errors in proportion.", "The formation energy is relative to fcc Sr (ferromagnetic in r²SCAN, unlike the real metal; the moments lower that metal by about 8 meV per Sr atom), hcp Mg, fcc Ir and O₂ molecules.", "Our list of phases has no other structure of this formula, so none was compared.", "Its gap is called direct or indirect in the zone of the magnetic cell, which is twice as large as the crystal's primitive cell and folds its bands.", "The magnetic orders were compared without spin–orbit coupling, which is strong on Ir, and can change which is lowest.", "r²SCAN can choose the wrong magnetic order, or give one to a crystal that really has none."], "caution": "Some of these results are doubtful; see the notes after them.", "structure": {"cell": {"a": 7.882}, "sites": [["Sr", "8c", 0.25, 0.25, 0.25], ["Mg", "4a", 0, 0, 0], ["Ir", "4b", 0.5, 0.5, 0.5], ["O", "24e", 0.2569, 0, 0]], "relaxed_in": "r²SCAN", "before_relaxation": {"source": "a calculated one from the Materials Project", "space_group": "Fm-3m", "cell": {"a": 7.973}, "sites": [["Sr", "8c", 0.25, 0.25, 0.25], ["Mg", "4a", 0, 0, 0], ["Ir", "4b", 0.5, 0.5, 0.5], ["O", "24e", 0.2562, 0, 0]]}}, "values": {"formation_energy_eV_per_atom": -2.317, "energy_above_hull_meV_per_atom": 0, "cohesive_energy_eV_per_atom": 5.26, "band_gap_eV": 0.21, "gap_is_direct": false, "least_direct_gap_eV": 0.51, "density_g_per_cm3": 6.62, "volume_Å3_per_atom": 12.24, "magnetic_order": "antiferromagnetic", "kind_of_order_is_decided_in_this_method": true, "net_moment_μB_per_formula_unit": 0.0, "formation_energy_with_spin_orbit_eV_per_atom": -2.326, "band_gap_with_spin_orbit_eV": 0.27, "dimensions_of_bonding": 3, "is_polar": false, "nearest_neighbours_Å": {"Ir–O": 1.92, "Mg–O": 2.02, "Sr–O": 2.79}, "neighbours": {"Sr": "12 O at 2.79 Å [SrO₁₂ cuboctahedron]", "Mg": "6 O at 2.02 Å [MgO₆ octahedron]", "Ir": "6 O at 1.92 Å [IrO₆ octahedron]", "O": "1 Ir at 1.92 Å, 1 Mg at 2.02 Å and 4 Sr at 2.79 Å"}, "shortest_distances_of_other_pairs_Å": {"Sr–Mg": 3.41, "Sr–Ir": 3.41, "Sr–Sr": 3.94, "Mg–Ir": 3.94}, "lowest_mixture_of_other_formulas": [{"formula": "Sr7Ir4O19", "space_group": "C2/m", "share_of_atoms": 0.6, "formation_energy_eV_per_atom": -1.987, "structure_is_by_analogy": true}, {"formula": "MgO", "space_group": "Fm-3m", "share_of_atoms": 0.2, "formation_energy_eV_per_atom": -2.973, "structure_is_from": "the Materials Project"}, {"formula": "Sr3IrO6", "space_group": "P1", "share_of_atoms": 0.2, "formation_energy_eV_per_atom": -2.306, "structure_is_by_analogy": true}], "energy_above_that_mixture_meV_per_atom": -69}, "notes_on_the_results": {"notes": ["Through its 12 O, Sr shares faces with 6 Sr, 4 Mg and 4 Ir, and corners with 12 Sr. Through its 6 O, Mg shares faces with 8 Sr, and corners with 6 Ir. Through its 6 O, Ir shares faces with 8 Sr, and corners with 6 Mg.", "The relaxed crystal is itself among the listed phases, one from the Materials Project, and the Materials Project or the COD lists a sample in its space group.", "Without a U, the gap in r²SCAN of a compound with moments on an open d shell can be several times too narrow."]}, "run_times": {"relaxation_and_ground_state": ["r²SCAN single point, 10 runs: from 4 s (10 atoms, 6×6×6 k-mesh, light settings) to 43 s (20 atoms, 150 k-points, spin-polarised) on 4 vCPUs (Intel Xeon), summing to 3.5 min.", "r²SCAN relaxation, 2 runs (spin-polarised): 8 s (10 atoms, 7×7×7 k-mesh, 5 steps) and 10 s (20 atoms, 150 k-points, 4 steps) on 16 vCPUs (AMD EPYC).", "r²SCAN single point with band energies, 2 runs (20 atoms, 150 k-points, spin-polarised): 12 s (bands at 19 k-points) and 13 s (bands at 80 k-points) on 16 vCPUs (AMD EPYC).", "r²SCAN single point with band energies (20 atoms, 64 k-points, bands at 12 k-points, spin-polarised): 21 s on 4 vCPUs (AMD EPYC).", "r²SCAN+SOC single point with band energies (20 atoms, 64 k-points, bands at 12 k-points): 46 s on 16 vCPUs (AMD EPYC).", "Together these used 39 vCPU-minutes."]}}